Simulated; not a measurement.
{"formula": "Ce2SiS5", "space_group": "P2_1/c", "property": "a calculation that gave no result", "of": {"calculation": "magnetocrystalline anisotropy", "settings": {"functional": "r2SCAN", "self-consistent": false}}, "method": {"name": "magnetocrystalline anisotropy, for the crystal as relaxed in r²SCAN", "program": "dft"}, "notes": ["The remaining notes are on the crystal's structure and ground state.", "r²SCAN leaves the 4f electron of trivalent Ce at the Fermi level, which can make an insulator a metal. A partly filled 4f shell has several states in r²SCAN, and a calculation can end in one that is up to 0.1 eV per atom above the lowest.", "Beside the open 4f shell of trivalent Ce, Eu or Yb, the gap in r²SCAN usually opens at the 4f levels, and was 4 to 8 times too narrow in our tests on five oxides.", "r²SCAN can choose the wrong magnetic order, or give one to a crystal that really has none."], "caution": "The crystal's structure or ground state is in some doubt; see the notes after the results.", "structure": {"cell": {"a": 7.574, "b": 12.602, "c": 7.874, "beta": 101.55}, "sites": [["Ce", "4e", 0.1657, 0.166, 0.1331], ["Ce", "4e", 0.2389, 0.5942, 0.0449], ["Si", "4e", 0.3295, 0.6166, 0.5966], ["S", "4e", 0.128, 0.7026, 0.6961], ["S", "4e", 0.1372, 0.1204, 0.497], ["S", "4e", 0.1745, 0.5304, 0.3871], ["S", "4e", 0.4205, 0.4979, 0.7816], ["S", "4e", 0.474, 0.2264, 0.9464]], "relaxed_in": "r²SCAN", "starting_structure": "a measured one from the Crystallography Open Database"}, "ground_state": {"method": "r²SCAN", "program": "dft", "energy_above_hull_meV_per_atom": 0, "magnetic_order": "ferrimagnetic", "kind_of_order_is_decided_in_this_method": false}, "notes_on_the_results": {"notes": ["The anisotropy is not settled, since in r²SCAN the spins don't keep the calculated order.", "The remaining notes are on the crystal's structure and ground state.", "Learned potentials relaxed some other structures of this formula and put them higher, and DFT didn't calculate them, so one may still be lower.", "The magnetic order is undecided, since the lowest states are too close to rank with confidence."]}, "run_times": {"this_calculation": ["r²SCAN single point with force-theorem magnetic anisotropy, stopped by an error (32 atoms, 24 k-points, spin-polarised): 51 min on 16 vCPUs (AMD EPYC).", "r²SCAN single point (32 atoms, 24 k-points, spin-polarised): 39 min on 16 vCPUs (AMD EPYC).", "Together these used 24 vCPU-hours."]}}